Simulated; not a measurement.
{"formula": "La5AuSn2", "space_group": "Pbam", "property": "optical response and colour of a metal", "method": {"name": "r²SCAN", "program": "dft", "known_error": "In our tests on 21 metals, its reflectance near 633 nm missed the measured one by 4 percentage points in the median, but by 19 to 28 in copper, TiN and AuAl₂, and in an earlier test by 38 in VN."}, "notes": ["The spectrum is that of independent particles, without local fields or spin–orbit coupling. The free electrons' damping isn't calculated, but taken as 0.1 eV. The transitions between bands are smeared by 0.1 eV, and their lifetimes, which would smooth peaks and dips, are left out.", "A reflectance is a flat surface's at normal incidence, and the colour is that of its mirror reflection in daylight. They and ε are means over polarisations. The film is free-standing and has that mean ε, and the sunlight is AM1.5G. The sphere is far smaller than the wavelength, and a value for a range is a mean over photon energy.", "r²SCAN misplaces the f levels of La, so the transitions from or to them are unreliable.", "The lowest plasmon is taken as the first energy at which ε₁ rises through zero with an ε₂ under 2, or under 5 if that zero is sharp. The strongest peak of energy loss can lie far higher. Over 8 eV ε₁ often grazes zero, so the plasmon can be many eV wide, and another zero could have counted. Its energy hasn't been tested against measurement."], "caution": "The crystal's structure or ground state is in some doubt; see the notes after the results.", "values": {"unscreened_plasma_energy_of_free_electrons_eV": 1.57, "least_unscreened_plasma_energy_over_polarisations_eV": 1.31, "polarisation_of_plasmon_and_onset": "along c", "lowest_plasmon_eV": 12.12, "interband_onset_eV": null, "reflectance_percent": {"450 nm": 46, "550 nm": 49, "633 nm": 52, "650 nm": 52}, "permittivity_at_633_nm": {"ε1": -1.1, "ε2": 16}, "interband_ε2": {"0.5 eV": 62, "0.75 eV": 47, "1 eV": 30, "1.25 eV": 28, "1.5 eV": 23, "2 eV": 16, "3 eV": 9.4, "5 eV": 7.2}, "plasmonic_quality_−ε1/ε2_at_633_nm": 0.07, "colour_CIELAB": {"L*": 76, "a*": 2, "b*": 4, "C*": 4}, "sunlight_absorbed_by_an_opaque_piece_percent": 46, "daylight_through_a_10_nm_film_percent": 32, "width_of_hyperbolic_range_eV": 0.0, "absorption_of_a_small_sphere_in_water_um2_per_um3": {"400 to 700 nm": 21, "700 to 1350 nm": 6.0}, "mean_interband_ε2_from_800_to_2500_nm": 36}, "structure": {"cell": {"a": 8.362, "b": 13.019, "c": 4.881}, "sites": [["La", "2a", 0, 0, 0], ["La", "4g", 0.1579, 0.2837, 0], ["La", "4h", 0.1873, 0.5655, 0.5], ["Au", "2c", 0, 0.5, 0], ["Sn", "4h", 0.0689, 0.8292, 0.5]], "relaxed_in": "r²SCAN", "starting_structure": "a calculated one from the Alexandria database"}, "ground_state": {"method": "r²SCAN", "program": "dft", "energy_above_hull_meV_per_atom": 12, "magnetic_order": "none"}, "notes_on_the_results": {"notes": ["The free electrons' plasma energy is 1.57 eV (1.4 along a, 1.3 along b and 1.9 along c). The plasmon is given for light polarised along c, where the crystal conducts best. That polarisation's ε₁ first rises through zero at 0.21 eV, but with an ε₂ of 96 that is too damped to count as a plasmon. The lowest zero that is sharp, or has little loss, is the plasmon at 12.12 eV.", "For light polarised along c, the ε₂ of the transitions between bands is already over 1 at 0.3 eV, the lowest energy that is looked at, so no onset is given. A clear window, in which it stays under 1 just above the plasmon, is looked for only where the plasmon lies under 5 eV.", "At 633 nm, depending on the polarisation, it reflects 51% along a, 53% along b and 50% along c, a contrast of 3 points.", "The absorption of a small sphere of it in water has no strong, clear peak between 0.5 and 5 eV, but rises to 63 μm² per μm³ by 5 eV. The sphere's plasmon needs ε₁ near −3.5 and a small ε₂.", "From 3.90 eV to 4.71 eV, ε₁ is negative for one polarisation and positive for another, and that is the widest of several such stretches. But to count as hyperbolic it has to be larger in size than ε₂ in both, and no such range is 0.05 eV wide. Within that stretch it comes nearest at 4.56 eV, where ε is −0.98 + 6.8i along a, 0.82 + 8.5i along b and 1.5 + 9.9i along c.", "The remaining notes are on the crystal's structure and ground state.", "The crystal lies 12 meV per atom above another structure of this formula, one built by analogy with a form of La₅CoSn₂, in space group Pnma."]}, "run_times": {"this_property": ["r²SCAN single point with independent-particle optics (16 atoms, 112 k-points, 56-point k-mesh for the optics, 365 bands, k·p interpolation between the k-points): 89 s on 16 vCPUs (AMD EPYC)."]}}